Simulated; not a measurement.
{"formula": "Mo4ZnGeC2", "space_group": "P-6m2", "property": "plasma frequency and Fermi velocity", "method": {"name": "r²SCAN", "program": "The DFT code and BoltzTraP2 26.3.1", "known_error": "In our tests on 28 metals, its plasma frequencies missed the measured ones by 13% in the median and were mostly too high, most of all in the magnets Fe and FeSn, at 1.7 and 2.6 times the measured."}, "notes": ["BoltzTraP2 interpolated the bands from 1014 irreducible k-points. The sums over the Fermi surface are at 300 K, without spin–orbit coupling. The plasma frequency is Drude's, unscreened. All electrons are taken to have one mean free path λ, which isn't calculated. Correlations that make electrons heavier are left out."], "values": {"plasma_frequency_eV": 4.51, "rms_fermi_velocity_1e5_m_per_s": 4.76, "resistivity_times_mean_free_path_1e-16_ohm_m2": 11.9, "lowest_plasma_frequency_eV": 1.8, "highest_plasma_frequency_eV": 5.37, "resistivity_times_mean_free_path_along_best_axis_1e-16_ohm_m2": 8.43, "resistivity_times_mean_free_path_along_worst_axis_1e-16_ohm_m2": 65.7}, "structure": {"cell": {"a": 3.086, "c": 12.83}, "sites": [["Mo", "2g", 0, 0, 0.3455], ["Mo", "2h", "1/3", "2/3", 0.1672], ["Zn", "1a", 0, 0, 0], ["Ge", "1d", "1/3", "2/3", 0.5], ["C", "2i", "2/3", "1/3", 0.2531]], "relaxed_in": "r²SCAN", "starting_structure": "a calculated one from the Open Quantum Materials Database"}, "ground_state": {"method": "r²SCAN", "program": "dft", "energy_above_hull_meV_per_atom": 106, "magnetic_order": "none"}, "notes_on_the_results": {"notes": ["The plasma frequency is 5.37 eV in the ab plane and 1.80 along c, with a root mean square of 4.51. On their own k-mesh, these sums have 0.45 states per eV and atom at the Fermi level.", "The resistivity times λ is 8.43 × 10⁻¹⁶ Ω m² in the ab plane and 65.7 along c, with a harmonic mean of 11.9."]}, "run_times": {"this_property": ["r²SCAN single point with band energies, 2 runs (8 atoms, 507 k-points): 14 s (bands at 81 k-points) and 19 s (bands at 144 k-points) on 4 vCPUs (AMD EPYC).", "r²SCAN single point with band energies, 5 runs (8 atoms, 507 k-points): from 7 s (bands at 455 k-points) to 16 s (bands at 320 k-points) on 16 vCPUs, summing to 59 s.", "BoltzTraP2, band interpolation and Boltzmann transport, 4 runs (8 atoms, 6 bands): from 5 s (144 irreducible k-points) to 12 s (1,014 irreducible k-points) on 4 vCPUs (Intel Xeon), summing to 30 s.", "Together these used 20 vCPU-minutes."]}}